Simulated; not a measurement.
{"formula": "YAg2BiS4", "space_group": "P2/m", "property": "electronic permittivity and Born charges", "method": {"name": "HSE06 perturbation theory, with the ions held, on the structure from r²SCAN", "program": "dft", "known_error": "In our tests of HSE06 on 19 crystals without moments, the electronic permittivity was typically 2% from the measured one, and at worst 35% too low."}, "notes": ["The indices and the reflectance, at normal incidence, hold well below the gap and above the vibrations, and the polarisability is by Clausius and Mossotti's relation. A single permittivity is a mean over directions, and the single index and the reflectance follow from the mean electronic permittivity. The principal indices are listed lowest first, and the birefringence is their spread.", "Tensors have x along a and y in the plane of a and b, and a Born tensor is that of the atom at its site's listed position, with a row for each direction of the field. An element's sites are numbered in the structure's order.", "The structure's stability wasn't tested in HSE06.", "The values leave out spin–orbit coupling.", "The remaining notes are on the crystal's structure and ground state.", "r²SCAN puts Cu's and Ag's filled d levels too high, so such a compound's gap is typically 0.6 to 1.1 eV too narrow, and can close.", "With spin–orbit coupling a gap in r²SCAN is usually too narrow, so it needn't be nearer the real one than the gap without."], "caution": "Some of these results are doubtful; see the notes after them.", "values": {"electronic_permittivity": 9.38, "refractive_index": 3.06, "principal_refractive_indices": [2.864, 3.14, 3.176], "birefringence": 0.313, "reflectance_below_the_gap": 0.258, "electronic_polarisability_Å3_per_formula_unit": 30.8, "electronic_permittivity_tensor": [[8.34, 0, -0.46], [0, 10.1, 0], [-0.46, 0, 9.72]], "born_charges_e": [{"site": "Ag1", "mean": 1.9, "tensor": [[1.84, 0, 0.04], [0, 1.72, 0], [0.08, 0, 2.15]]}, {"site": "Ag2", "mean": 1.55, "tensor": [[1.84, 0, 0.09], [0, 1.6, 0], [0.04, 0, 1.22]]}, {"site": "Y", "mean": 3.68, "tensor": [[2.43, 0, -0.58], [0, 4.02, 0], [-0.52, 0, 4.6]]}, {"site": "Bi", "mean": 5.31, "tensor": [[3.93, 0, -0.91], [0, 6.59, 0], [-0.92, 0, 5.42]]}, {"site": "S1", "mean": -2.95, "tensor": [[-2.71, 0, 0.86], [0, -2.85, 0], [0.62, 0, -3.29]]}, {"site": "S2", "mean": -3.27, "tensor": [[-2.31, 0, -0.18], [0, -4.12, 0], [0.04, 0, -3.4]]}]}, "structure": {"cell": {"a": 6.665, "b": 4.013, "c": 6.997, "beta": 110.72}, "sites": [["Ag", "1a", 0, 0, 0], ["Ag", "1f", 0, 0.5, 0.5], ["Y", "1e", 0.5, 0.5, 0], ["Bi", "1g", 0.5, 0, 0.5], ["S", "2m", 0.2561, 0, 0.756], ["S", "2n", 0.2485, 0.5, 0.2413]], "relaxed_in": "r²SCAN", "starting_structure": "a calculated one from the Alexandria database"}, "ground_state": {"method": "r²SCAN", "program": "dft", "energy_above_hull_meV_per_atom": 26, "magnetic_order": "none"}, "notes_on_the_results": {"notes": ["Those differ slightly, which adds to the error of any difference between the runs, and can by itself fail a check.", "The field's first k-mesh was too coarse, so HSE06's response is from a finer one.", "Where the gap without exact exchange is narrow or closed, as it is here, HSE06's electronic permittivity can be far off. In our test on PbS, as HSE06 relaxed it, it was 24% too low."]}, "run_times": {"this_property": ["HSE06 single point (8 atoms, 32 k-points): 11 s on 16 vCPUs (Intel Xeon).", "HSE06 DFPT permittivity and Born charges with their ground state (8 atoms, 32 k-points): 8.2 min on 16 vCPUs (Intel Xeon).", "r²SCAN DFPT permittivity and Born charges with their ground state (8 atoms, 32 k-points): 1.8 min on 4 vCPUs (Intel Xeon).", "r²SCAN DFPT permittivity and Born charges with their ground state (8 atoms, 96 k-points, 462-point k-mesh for the density and further k-points of its own for the field's response): 68 s on 16 vCPUs (AMD EPYC).", "HSE06 DFPT permittivity and Born charges with their ground state (8 atoms, 96 k-points, further k-points of its own for the field's response): 2.9 min on 32 vCPUs (Intel Xeon).", "Together these used 4.2 vCPU-hours."]}}